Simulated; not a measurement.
{"formula": "Y5Te", "space_group": "Cm", "property": "electric field gradients and quadrupole couplings", "method": {"name": "r²SCAN", "program": "dft", "known_error": "In our tests on 74 crystals, none a known magnet or with a U, 83 quadrupole couplings lay typically 10% from the measured ones, but small ones can be far off, and in four salts with nearly degenerate d orbitals Fe's Mössbauer splittings were mostly 1.6 to 3 times too large."}, "notes": ["The gradients are for atoms at rest. Vzz is the tensor's principal value of largest size. A site's number counts its element's sites in the structure's order.", "Spin–orbit coupling is left out, which can move the gradients at and beside Te. In our tests it moved some heavy elements' by next to nothing, and Bi's in Bi₂Se₃ by over half.", "The gradients are those of the magnetic state, whose order, uneven filling of the orbitals or slight distortion can give a site a gradient or an asymmetry that the structure's symmetry forbids. Where it makes a site's atoms differ, the largest is given.", "The remaining notes are on the crystal's structure and ground state.", "r²SCAN can give a metal moments that are too large, or that the real one lacks, and can choose the wrong order."], "caution": "Some of these results are doubtful; see the notes after them.", "values": {"sites": {"Y1": {"Vzz_1e21_V_per_m2": -3.58, "asymmetry": 0.71}, "Y2": {"Vzz_1e21_V_per_m2": 1.31, "asymmetry": 0.28}, "Y3": {"Vzz_1e21_V_per_m2": 2.32, "asymmetry": 0.85}, "Y4": {"Vzz_1e21_V_per_m2": 3.13, "asymmetry": 0.05}, "Y5": {"Vzz_1e21_V_per_m2": 2.77, "asymmetry": 0.03}, "Te": {"Vzz_1e21_V_per_m2": -11.2, "asymmetry": 0.87, "Vzz_axis": "along b"}}}, "structure": {"cell": {"a": 11.93, "b": 3.825, "c": 8.669, "beta": 101.34}, "sites": [["Y", "2a", 0, 0, 0], ["Y", "2a", -0.0466, 0, 0.5857], ["Y", "2a", 0.2501, 0, 0.7482], ["Y", "2a", 0.3538, 0, 0.258], ["Y", "2a", 0.6402, 0, 0.3698], ["Te", "2a", 0.7132, 0, 1.0194]], "relaxed_in": "r²SCAN", "starting_structure": "a calculated one from the Alexandria database"}, "ground_state": {"method": "r²SCAN", "program": "dft", "energy_above_hull_meV_per_atom": 116, "magnetic_order": "ferrimagnetic"}, "notes_on_the_results": {"notes": ["By Löwdin's projections, Te's p orbital along the axis of Vzz holds 1.53 electrons, and the two across it 1.48 each on average. These counts move charge from anions to cations, so they compare only between sites with like neighbours, and to about 0.03 electron. In our tests an imbalance of under 0.2 electron followed the gradient poorly.", "At Y1, Y2, Y3, Y4 and Y5, a coarser mesh of k-points may change the gradient by up to a quarter, or by 0.04 × 10²¹ V/m² where it is small.", "Where the asymmetry is near 1, Vzz's sign and axis say little.", "The remaining notes are on the crystal's structure and ground state.", "The crystal's relaxation moved far from the starting structure."]}, "run_times": {"this_property": ["r²SCAN single point with electric field gradients, with its SCF unconverged, 2 runs (6 atoms, 2,352 k-points, spin-polarised): 16 to 36 min each on 16 vCPUs (Intel Xeon).", "r²SCAN single point with electric field gradients (6 atoms, 2,352 k-points, spin-polarised): 14 min on 32 vCPUs (Intel Xeon).", "r²SCAN single point with electric field gradients (6 atoms, 960 k-points, spin-polarised): 19 min on 16 vCPUs (Intel Xeon).", "r²SCAN single point (6 atoms, 600 k-points, spin-polarised): 11 min on 16 vCPUs (Intel Xeon).", "Together these used 30 vCPU-hours."]}}